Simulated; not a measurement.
{"formula": "Pt(SO4)2", "space_group": "P2_1/c", "property": "orbital make-up of the electronic states", "method": {"name": "r²SCAN+rVV10, with Löwdin's projections of the states", "program": "our DFT code", "known_error": "In our tests on 61 crystals, our DFT code and VASP agreed within 0.05 eV on a centre and 1 point on a share nine times in ten, but another choice of orbitals often changes a share by 10 to 60% of itself, and typically moves a centre by 0.1 eV, or by 0.3 for an early metal's d and 0.7 for a metal's p."}, "notes": ["Our DFT code projects the states on free atoms' orbitals, made orthogonal by Löwdin's method, and our own script averages over energy, so counts and shares are approximate.", "A shell's centre is the mean energy of the middle 80% of its filled states, over all its element's atoms, and its marks are the means around their 10% and 90% points. Its count includes its share of the bonds, so a formally empty shell has one too.", "What a shell has below the lowest energy that is counted, as in the 2s bands of N, O and F, is left out, so its count can be short.", "Energies are from the valence-band top, and states are counted down to −12 eV. A shell may have gaps between its marks, so its centre is a mean and needn't be a level. Weight in a distant band can pull a mark far out, and the centre too.", "The shares of the highest filled and the lowest empty state are means over any states that are degenerate with them. Those within 0.3 eV can differ, since a flatter band nearby can outweigh that state.", "The rest of the states lies in shells that aren't named, such as most elements' outer s, or in no orbital, as between the atoms. Most metals' empty p shells aren't projected on, so their neighbours' counts and shares take in part of that weight.", "These states are calculated without spin–orbit coupling, which would split Pt 5d.", "The remaining notes are on the crystal's structure and ground state.", "A real form can lie above another if it is made at high pressure or temperature. DFT can also misrank two forms, as r²SCAN puts rutile above anatase, and hcp Co above bcc.", "r²SCAN+rVV10 can choose the wrong magnetic order, or give one to a crystal that really has none."], "caution": "The crystal's structure or ground state is in some doubt; see the notes after the results.", "values": {"filled_shells": {"Pt 5d": {"electrons_per_atom": 7.8, "centre_eV": -3.72, "lower_mark_eV": -7.8, "upper_mark_eV": -0.6}, "S 3p": {"electrons_per_atom": 1.3, "centre_eV": -6.27, "lower_mark_eV": -8.9, "upper_mark_eV": -2.6}, "O 2p": {"electrons_per_atom": 4.7, "centre_eV": -3.28, "lower_mark_eV": -7.7, "upper_mark_eV": -0.6}}, "shares_within_0.3_eV_of_the_valence_band_top_percent": {"O 2p": 79, "Pt 5d": 19, "the rest": 2}, "shares_within_0.3_eV_of_the_conduction_band_bottom_percent": {"O 2p": 74, "Pt 5d": 24, "the rest": 2}, "shares_of_the_highest_filled_state_percent": {"O 2p": 72, "Pt 5d": 26, "the rest": 1}, "shares_of_the_lowest_empty_state_percent": {"O 2p": 76, "Pt 5d": 22, "the rest": 2}, "other_spins_edge_below_the_valence_band_top_eV": 0.06, "other_spins_edge_above_the_conduction_band_bottom_eV": 1.86, "top_and_bottom_have_opposite_spins": true}, "structure": {"cell": {"a": 8.933, "b": 7.949, "c": 9.212, "beta": 119.02}, "sites": [["Pt", "4e", 0.0398, 0.0533, 0.141], ["S", "4e", 0.2215, 0.2326, 0.9719], ["S", "4e", 0.2738, 0.7302, 0.6349], ["O", "4e", 0.0912, 0.1329, 0.3861], ["O", "4e", 0.1156, 0.744, 0.4578], ["O", "4e", 0.1493, 0.0759, 0.8592], ["O", "4e", 0.2087, 0.6284, 0.7399], ["O", "4e", 0.2222, 0.1957, 0.1347], ["O", "4e", 0.3144, 0.604, 0.1995], ["O", "4e", 0.3881, 0.2312, 0.4998], ["O", "4e", 0.4016, 0.6264, 0.6279]], "relaxed_in": "r²SCAN+rVV10", "starting_structure": "a calculated one from the Materials Project"}, "ground_state": {"method": "r²SCAN+rVV10", "program": "our DFT code", "energy_above_hull_meV_per_atom": 55, "magnetic_order": "ferromagnetic", "kind_of_order_is_decided_in_this_method": false}, "notes_on_the_results": {"notes": ["The remaining notes are on the crystal's structure and ground state.", "The crystal lies 55 meV per atom above another structure of this formula, one from OQMD in space group C2/m.", "The magnetic order is undecided, since the lowest states are too close to rank with confidence.", "The ground state's band edges weren't searched for again with spin–orbit coupling, so its gap with that may be too wide.", "In r²SCAN+rVV10, a gap as narrow as this crystal's is often half the real one, or less."]}, "run_times": {"this_property": ["Our DFT code, r²SCAN+rVV10 single point with density of states (44 atoms, 4×4×4 k-mesh, 7×7×7 k-mesh for the density of states, spin-polarised): 2.7 min on 16 vCPUs (AMD EPYC)."]}}